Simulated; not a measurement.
{"formula": "Mg2GaPN4", "space_group": "Pmn2_1", "property": "vacancy", "of": {"defect": "Ga vacancy", "ends_as": "Mg on Ga's site beside a vacancy of Mg", "charge": 0}, "method": {"name": "r²SCAN supercell, relaxed in a fixed cell", "program": "dft", "known_error": "In 25 pure metals the vacancy's energy was 0.3 eV from the measured one on average and up to 1.1 eV off, and five vacancies other than O's in compounds with a gap were 0.2 to 1.1 eV too low; no alloy or metallic compound was checked, and of magnetic compounds only two oxides, whose O vacancies were 0.3 and 0.9 eV too high."}, "notes": ["It is in a supercell of 128 atoms that repeats every 11.9 Å.", "In the compound the chemical potential of Ga is at most its element's, and wherever it is lower, the vacancy costs less by as much.", "Only the neutral defect was calculated, though in a crystal with a gap a charged one may cost less.", "The remaining notes are on the crystal's structure and ground state.", "The gap in r²SCAN is typically 20 to 30% too narrow, by our tests."], "caution": "Some of these results are doubtful; see the notes after them.", "structure": {"cell": {"a": 6.144, "b": 5.633, "c": 5.075}, "sites": [["Mg", "4b", 0.2479, 0.171, 0], ["Ga", "2a", 0, 0.3542, 0.4933], ["P", "2a", 0, 0.6644, 0.9904], ["N", "2a", 0, 0.3924, 0.1112], ["N", "2a", 0, 0.6553, 0.667], ["N", "4b", 0.2226, 0.8126, 0.089]], "relaxed_in": "r²SCAN", "starting_structure": "a calculated one from the Alexandria database"}, "values": {"formation_energy_with_its_atom_put_in_its_element_eV": 6.62, "the_same_with_no_atom_moved_eV": 7.79, "element_as": "α-Ga (space group Cmce)", "change_of_net_moment_muB": null}, "ground_state": {"method": "r²SCAN", "program": "dft", "energy_above_hull_meV_per_atom": 34, "magnetic_order": "none"}, "notes_on_the_results": {"notes": ["Relaxing moves the nearest atoms: 4 N by 0.10 Å outwards on average. One Mg atom moves into the empty site and leaves its own, so the defect is an antisite beside a vacancy of Mg. The distances that shorten by 0.4 Å or more, to under 3.6 Å, are 1 Mg–N from 3.51 to 2.04 Å, 1 Mg–N from 3.65 to 2.08 Å, 1 Mg–N from 4.88 to 2.11 Å, 2 Mg–Mg from 4.49 to 3.12 Å, 2 Mg–Mg from 5.44 to 3.15 Å, 1 Mg–Mg from 6.43 to 3.32 Å and 5 more, which may include new bonds.", "It has a moment of 3.00 μB. A state with another net moment lies within 0.01 eV of this one, so its moment is unsure. The crystal's gap in r²SCAN is 3.13 eV, and the vacancy leaves 2.0 empty states in it, about 0.6 eV above the valence band, and 1.0 empty states in it, about 1.1 eV above the valence band.", "Many real oxides, nitrides and halides trap a hole on one or two anions beside a cation's vacancy, and a functional without exact exchange tends to spread it. So such a vacancy's empty levels may lie much deeper in the gap, and nothing here shows that it is a shallow acceptor.", "A learned potential (PET-OMat) gave DFT its first guess, and found no other low minimum by pushing the atoms around this vacancy. Seven further starting structures for DFT had a new bond between two of the vacancy's anions, or one anion moved into the empty site. Those gave no clearly lower form. The potential also relaxed nearby atoms of other elements into the empty site. Only its lowest result was a further starting structure for DFT, with one Mg moved in from 3.1 Å away. That led to the lowest form. No run began with a new bond between the anions around the site that the Mg left, which might lower the form with the moved Mg. A form with the site still empty could persist behind a barrier, which wasn't calculated. Such a search can miss a still lower form. Also relaxed: the same site from its first guess, 0.28 eV higher (its largest move is N's 0.35 Å); the same site from a starting structure with bonded anions, 1.40 eV higher (its largest move is N's 2.11 Å, its shortest new contact is N–N at 1.23 Å and its highest filled level lies about 0.5 eV above the valence band); the same site from a starting structure with an anion in the empty site, 1.45 eV higher (its largest move is N's 2.00 Å, its shortest new contact is N–N at 1.40 Å and its highest filled level lies about 0.5 eV above the valence band); the same site from a starting structure with an anion in the empty site, 1.63 eV higher; the same site from a starting structure with bonded anions, 1.71 eV higher; the same site from a starting structure with bonded anions, 2.03 eV higher; the same site from a starting structure with an anion in the empty site, 2.10 eV higher; the same site from a starting structure with bonded anions, 2.27 eV higher. Part of that comparison is only on the relaxation's coarser k-points."]}, "run_times": {"this_property": ["The learned potential PET-OMat, relaxations of a supercell with a vacancy (127 atoms, 1 defect position): 2.6 min on 16 vCPUs (AMD EPYC).", "r²SCAN relaxation in a fixed cell, 19 runs (127 atoms, 4 k-points): from 42 s (5 steps) to 2.8 min (spin-polarised, 11 steps) on 16 vCPUs, summing to 24 min.", "r²SCAN single point, 26 runs (127 atoms, spin-polarised): from 25 s (4 k-points) to 1.7 min (16 k-points) on 16 vCPUs, summing to 20 min.", "r²SCAN single point, 2 runs (16 atoms): 7 s (32 k-points) and 13 s (128 k-points) on 4 vCPUs (AMD EPYC).", "r²SCAN relaxation in a fixed cell, 4 runs (4 k-points): from 65 s (128 atoms, 5 steps) to 9.4 min (127 atoms, spin-polarised, 8 steps) on 16 vCPUs (Intel Xeon), summing to 14 min.", "r²SCAN single point, 7 runs (127 atoms, 4 k-points, spin-polarised): 3.6 to 8.2 min each on 4 vCPUs (Intel Xeon), summing to 41 min.", "r²SCAN single point (127 atoms, 16 k-points, spin-polarised): 5.2 min on 16 vCPUs (Intel Xeon).", "Together these used 20 vCPU-hours.", "Its runs, timed or not, include those on the perfect crystal, but not any shared ones behind its element's energy.", "Besides those, the learned potential PET-OMat, relaxations with an atom of another element moved into the empty site: 27 min on 16 vCPUs (Intel Xeon), for 47 vacancies at once."]}}